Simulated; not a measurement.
{"formula": "NaYTe4O10", "space_group": "P4_2/nbc", "property": "relaxed structure and ground state", "method": {"name": "HSEsol", "program": "dft", "in_general": "The crystal is relaxed with density functional theory in a plane-wave PAW code, using HSEsol, a hybrid of PBEsol with a quarter of exact exchange at short range, with spin. DFT starts from a learned potential's guess (PET-MAD or PET-OMat) where that lies near the starting structure, and from the starting structure too where the guess goes far. A few collinear magnetic orders are tried wherever a moment survives, and the relaxation keeps the starting symmetry unless such an order lowers it. All this is at 0 K, for perfectly ordered crystals, without zero-point energy, spin–orbit coupling, a Hubbard U or long-range dispersion forces. Here r²SCAN relaxes each crystal first and searches its magnetic orders. HSEsol then relaxes it again on a coarser k-mesh, and its energy is corrected to the usual mesh by the change that r²SCAN shows between the two. In HSE06, where we tested it, that leaves an error of about 2 meV per atom in an insulator, and up to 20 in a metal. Where both functionals give a crystal no moments and a gap of over 0.15 eV, and r²SCAN shows that the coarser mesh displaces its structure, that is corrected in the same way.", "caveats": ["HSEsol keeps HSE06's screening length, which HSE06's authors chose partly by its agreement with 13 solids' measured band gaps, and this crystal may have been among them."]}, "values": {"volume_Å3_per_atom": 16.43, "density_g_per_cm3": 4.94, "formation_energy_eV_per_atom": -1.632, "band_gap_eV": 4.52, "least_direct_gap_eV": 4.54, "magnetic_order": "none"}, "structure": {"origin_choice": 2, "cell": {"a": 8.907, "c": 13.254}, "sites": [["Na", "4c", 0.25, 0.25, 0.25], ["Y", "4a", 0.25, 0.25, 0], ["Te", "16k", 0.0338, 0.5581, 0.1198], ["O", "8j", 0.5452, 0.5452, 0.25], ["O", "16k", 0.0287, 0.1242, 0.9489], ["O", "16k", 0.0933, 0.1704, 0.3721]], "relaxed_in": "HSEsol", "starting_structure": "a measured one from the Crystallography Open Database", "before_relaxation": {"space_group": "P4_2/nbc", "origin_choice": 2, "cell": {"a": 8.934, "c": 13.485}, "sites": [["Na", "4c", 0.25, 0.25, 0.25], ["Y", "4a", 0.25, 0.25, 0], ["Te", "16k", 0.0348, 0.5557, 0.1218], ["O", "8j", 0.5466, 0.5466, 0.25], ["O", "16k", 0.03, 0.1254, 0.9464], ["O", "16k", 0.0924, 0.1694, 0.3716]]}}, "measured": ["Measured at 298 K: a = 8.934 Å and c = 13.485 Å (Kim et al., Inorganic Chemistry, 2014; COD 4341953). The relaxed volume is 2.3% smaller. In the measured cell, the relaxed fractional coordinates put every atom within 0.04 Å of its measured place."], "notes_on_the_results": {"notes": ["Relaxed NaYTe₄O₁₀: space group P4_2/nbc, 64 atoms in the primitive cell, 16.43 Å³ per atom, 4.94 g/cm³", "Neighbours: Na has 6 O (4 at 2.25 and 2 at 2.58 Å). Y has 8 O (4 at 2.31 and 4 at 2.37 Å). Te has 4 O (3 at 1.85 to 1.96 and 1 at 2.41 Å) [TeO₃ trigonal pyramid]. O1 has 2 Te at 1.96 Å (137° apart) and 1 Na at 2.58 Å. O2 has 2 Te at 1.86 and 2.41 Å and 1 Y at 2.37 Å. O3 has 1 Te at 1.85 Å, 1 Na at 2.25 Å and 1 Y at 2.31 Å. The shortest Na–Y distance is 3.31 Å.", "Formation energy: −1.632 eV per atom, from bcc Na (space group Im-3m), hcp Y (space group P6_3/mmc, ferromagnetic in the lowest state that our search found in HSEsol, unlike the real metal), trigonal Te (space group P3_121) and O₂ molecules.", "Magnetism: no moments.", "r²SCAN had relaxed the crystal to 16.95 Å³ per atom.", "Band gap (HSEsol): 4.52 eV, indirect, from a point near k = (0, 0, 0.33) to Γ. At their nearest, the two edges' k-points lie 0.16 Å⁻¹ apart. The least direct gap is 4.54 eV, at Γ. On this structure r²SCAN's gap is 3.83 eV, and its least direct gap is 3.85 eV. Here k is in the reciprocal axes of the conventional cell."]}, "run_times": {"this_calculation": ["The learned potential PET-MAD, first guess at the structure, which DFT may not use (64 atoms): 19 s on 4 vCPUs (AMD EPYC).", "r²SCAN single point, 3 runs (64 atoms): from 17 s to 29 s (both of those: 36 k-points) on 16 vCPUs (AMD EPYC), summing to 70 s.", "r²SCAN single point (64 atoms, 4 k-points): 17 s on 4 vCPUs (AMD EPYC).", "r²SCAN relaxation (64 atoms, 8 k-points, 6 steps): 27 s on 16 vCPUs (AMD EPYC).", "HSEsol relaxation (64 atoms, 4 k-points, 7 steps): 12 min on 32 vCPUs (AMD EPYC).", "r²SCAN single point with band energies, 3 runs (64 atoms, 8 k-points): from 26 s (bands at 6 k-points) to 42 s (bands at 15 k-points) on 16 vCPUs (AMD EPYC), summing to 97 s.", "HSEsol single point with band energies (64 atoms, 8 k-points, bands at 1 k-point): 2.6 min on 32 vCPUs (AMD EPYC).", "Together these used 8.5 vCPU-hours."]}}